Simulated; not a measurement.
{"formula": "Rb4K3O2I3", "space_group": "Immm", "property": "spin–orbit splittings at the band edges", "method": {"name": "r²SCAN with spin–orbit coupling", "program": "dft", "known_error": "In our tests on 11 semiconductors with no atom heavier than tellurium, r²SCAN's split-off energies were typically 5% under the measured ones (in Carrier and Wei, arXiv:cond-mat/0403409), while its gaps are usually too narrow, and its spin splittings have had only one test against measurement (Sakano et al., arXiv:1205.3005)."}, "notes": ["The bands, and so the gap, were made self-consistent with spin–orbit coupling, with no atom moved.", "The crystal has an inversion, which with time reversal keeps every level twofold, so no band's spins are split.", "The remaining notes are on the crystal's structure and ground state.", "The gap in r²SCAN+rVV10 is typically 20 to 30% too narrow, by our tests."], "values": {"r²SCAN_gap_without_the_coupling_eV": 1.36, "r²SCAN_gap_with_the_coupling_eV": 1.36, "valence_top_at": "Γ", "conduction_bottom_at": "Γ", "valence_spin_splitting_meV": 0, "valence_spin_splitting_coefficient_α_eV_Å": 0, "conduction_spin_splitting_meV": 0, "conduction_spin_splitting_coefficient_α_eV_Å": 0}, "structure": {"cell": {"a": 5.275, "b": 5.501, "c": 28.587}, "sites": [["Rb", "4i", 0, 0, 0.1862], ["Rb", "4j", 0.5, 0, 0.408], ["K", "2a", 0, 0, 0], ["K", "4j", 0.5, 0, 0.0923], ["O", "4i", 0, 0, 0.0925], ["I", "2c", 0.5, 0.5, 0], ["I", "4i", 0, 0, 0.3169]], "relaxed_in": "r²SCAN+rVV10", "starting_structure": "a calculated one from the Alexandria database"}, "ground_state": {"method": "r²SCAN+rVV10", "program": "dft", "energy_above_hull_meV_per_atom": 9, "magnetic_order": "none"}, "notes_on_the_results": {"notes": ["Without the coupling, neither edge is a threefold level that lies clear of the other bands, so no split-off energy is given."]}, "run_times": {"this_property": ["r²SCAN single point, 2 runs (12 atoms): 7 s (25 k-points) and 15 s (96 k-points) on 4 vCPUs (AMD EPYC).", "r²SCAN single point with band energies (12 atoms, 25 k-points, bands at 47 k-points): 6 s on 16 vCPUs (AMD EPYC).", "r²SCAN single point with band energies (12 atoms, 25 k-points, bands at 4 k-points): 12 s on 4 vCPUs (Intel Xeon).", "r²SCAN+SOC single point with band energies (12 atoms, 25 k-points, with a search for the band edges over many further k-points): 17 s on 16 vCPUs (Intel Xeon).", "Together these used 8.4 vCPU-minutes."]}}